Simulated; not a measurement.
{"formula": "Mn4Al11", "space_group": "P-1", "property": "electric field gradients and quadrupole couplings", "method": {"name": "r²SCAN", "program": "dft", "known_error": "In our tests on 74 crystals, none a known magnet or with a U, 83 quadrupole couplings lay typically 10% from the measured ones, but small ones can be far off, and in four salts with nearly degenerate d orbitals Fe's Mössbauer splittings were mostly 1.6 to 3 times too large."}, "notes": ["The gradients are for atoms at rest. Vzz is the tensor's principal value of largest size. A coupling is the size of eQVzz/h, for the isotope's tabulated quadrupole moment Q (Stone, IAEA, INDC(NDS)-0833, 2021). A site's number counts its element's sites in the structure's order.", "The gradients are those of the magnetic state, whose order, uneven filling of the orbitals or slight distortion can give a site a gradient or an asymmetry that the structure's symmetry forbids. Where it makes a site's atoms differ, the largest is given. An NQR line leaves out the hyperfine field of that order, which would split it.", "The remaining notes are on the crystal's structure and ground state.", "r²SCAN can give a metal moments that are too large, or that the real one lacks, and can choose the wrong order."], "caution": "Some of these results are doubtful; see the notes after them.", "structure": {"cell": {"a": 5.006, "b": 5.099, "c": 8.804, "alpha": 74.71, "beta": 87.98, "gamma": 79.9}, "sites": [["Mn", "2i", 0.3235, 0.8636, 0.5968], ["Mn", "2i", 0.3372, 0.6108, 0.1287], ["Al", "1a", 0, 0, 0], ["Al", "2i", 0.0659, 0.8442, 0.3179], ["Al", "2i", 0.154, 0.541, 0.8735], ["Al", "2i", 0.1602, 0.3003, 0.3778], ["Al", "2i", 0.4142, 0.3419, 0.6314], ["Al", "2i", 0.4764, 0.1054, 0.1274]], "relaxed_in": "r²SCAN", "starting_structure": "a measured one from the Crystallography Open Database"}, "values": {"sites": {"Mn1": {"Vzz_1e21_V_per_m2": 3.17, "asymmetry": 0.64, "isotope": "55Mn", "quadrupole_coupling_size_MHz": 25.3, "highest_NQR_line_MHz": 7.09}, "Mn2": {"Vzz_1e21_V_per_m2": 1.15, "asymmetry": 1.0, "isotope": "55Mn", "quadrupole_coupling_size_MHz": 9.19, "highest_NQR_line_MHz": 2.43}, "Al1": {"Vzz_1e21_V_per_m2": -5.2, "asymmetry": 0.14, "Vzz_axis": "towards a neighbouring Mn", "isotope": "27Al", "quadrupole_coupling_size_MHz": 18.4, "highest_NQR_line_MHz": 5.5}, "Al2": {"Vzz_1e21_V_per_m2": -3.56, "asymmetry": 0.25, "Vzz_axis": "towards a neighbouring Mn", "isotope": "27Al", "quadrupole_coupling_size_MHz": 12.6, "highest_NQR_line_MHz": 3.74}, "Al3": {"Vzz_1e21_V_per_m2": 2.55, "asymmetry": 0.64, "Vzz_axis": "at 71° to its shortest bond (to Mn)", "isotope": "27Al", "quadrupole_coupling_size_MHz": 9.03, "highest_NQR_line_MHz": 2.54}, "Al4": {"Vzz_1e21_V_per_m2": 2.73, "asymmetry": 0.36, "Vzz_axis": "at 84° to its shortest bond (to Mn)", "isotope": "27Al", "quadrupole_coupling_size_MHz": 9.68, "highest_NQR_line_MHz": 2.84}, "Al5": {"Vzz_1e21_V_per_m2": -2.0, "asymmetry": 0.8, "Vzz_axis": "at 40° to its shortest bond (to Mn)", "isotope": "27Al", "quadrupole_coupling_size_MHz": 7.07, "highest_NQR_line_MHz": 1.93}, "Al6": {"Vzz_1e21_V_per_m2": 2.6, "asymmetry": 0.52, "Vzz_axis": "at 68° to its shortest bond (to Mn)", "isotope": "27Al", "quadrupole_coupling_size_MHz": 9.21, "highest_NQR_line_MHz": 2.64}}}, "ground_state": {"method": "r²SCAN", "program": "dft", "energy_above_hull_meV_per_atom": 9, "magnetic_order": "ferrimagnetic"}, "notes_on_the_results": {"notes": ["By Löwdin's projections, Al1's p orbital along the axis of Vzz holds 0.86 electrons, and the two across it 0.62 each on average; Al2's p orbital along the axis of Vzz holds 0.85 electrons, and the two across it 0.69 each on average; Al4's p orbital along the axis of Vzz holds 0.65 electrons, and the two across it 0.82 each on average. These counts move charge from anions to cations, so they compare only between sites with like neighbours, and to about 0.03 electron. They can explain a change of tens of percent in a gradient, but no smaller one.", "At Mn1 and Mn2, a coarser mesh of k-points may change the gradient by up to a quarter, or by 0.04 × 10²¹ V/m² where it is small.", "Where the asymmetry is near 1, Vzz's sign and axis say little."]}, "run_times": {"this_property": ["r²SCAN single point with electric field gradients, 2 runs (15 atoms, spin-polarised): 74 s (450 k-points) and 2.6 min (960 k-points) on 16 vCPUs (AMD EPYC).", "r²SCAN single point (15 atoms, 480 k-points, spin-polarised): 1.9 min on 16 vCPUs (AMD EPYC).", "Together these used 91 vCPU-minutes."]}}